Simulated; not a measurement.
{"formula": "TiO2", "space_group": "I4_1/amd", "property": "point defect", "of": {"defect": "Br on O's site"}, "method": {"name": "r²SCAN supercell at one k-point, searched from several starting structures in PBEsol, relaxed in VASP, given its energies by single points in our DFT code, corrected for its size, and set against HSE06's band edges, with VASP's changes of energy in a larger supercell of 144 atoms", "program": "VASP 6.6.1 for the supercells' structures, with our DFT code for their energies, our DFT code for the band edges and the permittivity, and pydefect 0.10.1 for the correction", "known_error": "This sort of defect wasn't checked systematically, but donors' levels deeper than 0.1 eV were 0.4 eV from measured ones on average, and anion vacancies' 0.6 eV; formation energies were 0.5 eV off for Schottky and Frenkel pairs, nearly all in halides, and a like calculation of neutral oxygen vacancies was 0.8 eV off; those tests had no larger supercell. All those tests but the oxygen vacancies' had VASP's energies for the supercells, and not our DFT code's. The cells weren't relaxed again in our DFT code, which would usually change the energies only slightly."}, "notes": ["Charges from +1 to −1 were calculated, in a supercell of 72 atoms whose images lie 9.6 Å apart. There, at one mean-value k-point, away from Γ, VASP relaxed eleven defect structures with PBEsol, and then, with r²SCAN, the best at each charge that the defect held. A relaxation stops, often at its first step in the second functional, once it is predicted to gain under 4 meV more in the first or 8 meV in the second, and that gain is counted. One that runs out of steps may have up to 50 meV left. The size correction (after Kumagai and Oba) uses a static permittivity of 27 to 57 by axis.", "Only the nearest neighbours are listed, so longer bonds may be left out. In such a compound of Ti, HSE06's gap may be too wide as well as too narrow, and the levels' depths err with it. The edges' error also passes into the formation energies of charged states, and of those with a shallow or localised carrier.", "The remaining notes are on the crystal's structure and ground state.", "The gap in r²SCAN is typically 20 to 30% too narrow, by our tests."], "caution": "Some of these results are doubtful; see the notes after them.", "values": {"host_band_gap_eV": 3.64, "stable_charges": [1, 0], "further_charges_may_be_stable": true, "transition_levels": [{"charges": "+1/0", "above_valence_band_eV": 3.63, "below_conduction_band_eV": 0.0, "kind": "shallow donor"}], "formation_energy_with_fermi_level_at_valence_band_top_eV": {"+1": -0.74, "0": 2.89}, "formation_energy_with_fermi_level_in_mid_gap_eV": 1.08, "growth_for_these_energies": {"favours_the_defect": "most", "chemical_potentials_from_elements_at_0_K_eV": {"Br": -1.28, "O": -4.0}, "in_equilibrium_with": ["solid TiBr₃ (structure by analogy)", "solid Ti₅O₉"]}}, "structure": {"origin_choice": 2, "cell": {"a": 3.778, "c": 9.583}, "sites": [["Ti", "4a", 0, 0.75, 0.125], ["O", "8e", 0, 0.25, 0.0823]], "relaxed_in": "r²SCAN", "starting_structure": "a measured one from the Crystallography Open Database"}, "ground_state": {"method": "r²SCAN", "program": "our DFT code", "energy_above_hull_meV_per_atom": 0, "magnetic_order": "none"}, "notes_on_the_results": {"notes": ["Aligned by the mean electrostatic potential, HSE06's valence-band top lies 0.63 eV below r²SCAN's, and its conduction-band bottom 0.49 eV above r²SCAN's, whose gap is 2.51 eV with the supercell's settings. Unless it is said below, a deep level stays put while those edges move, so its depth changes by that edge's shift.", "The formation energies and levels are from single points in our DFT code with r²SCAN, at the same k-point, on the structures that VASP relaxed: the perfect cell's and the defect's at a charge of +1. The elements' energies are our DFT code's too, as the chemical potentials are. The structures, the spins, the orbitals that decide which states count, the band masses and the changes in the larger supercell are VASP's. So are r²SCAN's own gap and band edges above.", "With r²SCAN, VASP also relaxed the states that are stable or nearly so in a larger supercell, of 144 atoms whose images lie 12.2 Å apart, and corrected them likewise. That changed their energies by 0.00 eV at +1. The results include those changes, while the structures and any other state's energy are the first cell's. Counting from the valence-band top, the first cell alone gave (+1/0) shallow, under 0.01 eV from the conduction-band bottom by a hydrogen-like model.", "The level (+1/0) is shallow: no deeper state of its electron was found by a search that began in PBEsol, and a hydrogen-like model with a calculated band mass of 0.63 free-electron masses binds it by under 0.01 eV.", "At a charge of +1, it has 3 Ti at 2.40 to 2.55 Å and 4 O at 2.61 to 2.77 Å, where O had 3 Ti at 1.93 to 1.99 Å and 4 O at 2.46 to 2.79 Å, and lies 0.8 Å off the site.", "At a charge of −1 the extra electrons spread widely from each of the search's usual starting structures that settled in PBEsol, whose conduction band lies too low. So four distorted starting structures were relaxed again at a k-point where that band lies 0.21 eV higher. None gave a settled structure with those electrons localised in the gap. A DX centre isn't ruled out.", "Br₂ and O₂ are taken as no richer than at 1000 K and 1 bar, and all else is at 0 K. With the Fermi level less than 0.74 eV above the valence-band top its energy is below zero, so it would form until it had pushed the Fermi level back. The supercell's shape and volume were held, and the strain around this Br reaches its images, so the formation energies may be too high or too low."]}, "run_times": {"this_property": ["Our DFT code, r²SCAN single point, 3 runs: from 3 s (6 atoms, 147 k-points) to 28 s (72 atoms, 1 k-point, charged cell) on 4 vCPUs, summing to 51 s.", "Our DFT code, HSE06 single point with band energies (6 atoms, 147 k-points, bands at 5 k-points): 23 s on 16 vCPUs (AMD EPYC).", "Our DFT code, r²SCAN single point with band energies (6 atoms, 243 k-points, bands at 4 k-points): 7 s on 4 vCPUs (AMD EPYC).", "Our DFT code, r²SCAN DFPT Γ-point phonons, permittivity and Born charges with their ground state (6 atoms, 200 k-points, further k-points of its own for the field's response): 23 s on 4 vCPUs (Intel Xeon).", "pydefect, finite-size charge corrections, 14 runs: 2 to 4 s each on 4 vCPUs, summing to 33 s.", "Its runs, timed or not, include those on the perfect crystal, and any on an element, but not those behind its hull of competing phases."]}}